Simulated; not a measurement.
{"formula": "Cs2AgTaS4", "space_group": "Fddd", "property": "Seebeck coefficient against doping and temperature", "of": {"carriers": "holes"}, "method": {"name": "Boltzmann equation at a constant relaxation time, on HSE06's bands with spin–orbit coupling, as our own script fitted them to its levels and r²SCAN's", "program": "The DFT code and BoltzTraP2 26.3.1", "known_error": "In our only tests with gaps over 1 eV in r²SCAN, on three oxides and TiCoSb, whose gaps reach 2.2 eV, it fell short of all 14 measured coefficients, typically by a third. Our checks add no k-points between the lines that a note describes, so a value can occasionally be off by several times what they show, above all where many bands cross near an edge, as in a supercell."}, "notes": ["Each mass is that of one parabolic band with as many holes and the same conductivity or Seebeck coefficient.", "While one sign of carrier conducts, the coefficient depends on how the relaxation time changes with energy, and not on its length. The second set of values has scattering in proportion to the density of states, which in doped crystals missed measurements by more, nearly always falling short, and sometimes had the wrong sign.", "Doping only moves the Fermi level in the static crystal's bands, which is crude at 10²¹ per cm³. Phonon drag and polarons are left out, and whether the crystal can be so doped or so heated isn't calculated.", "The remaining notes are on the crystal's structure and ground state.", "r²SCAN+rVV10 puts Cu's and Ag's filled d levels too high, so such a compound's gap is typically 0.6 to 1.1 eV too narrow, and can close."], "caution": "Some of these results are doubtful; see the notes after them.", "structure": {"origin_choice": 2, "cell": {"a": 5.954, "b": 14.031, "c": 24.372}, "sites": [["Cs", "16g", 0.125, 0.125, 0.4452], ["Ag", "8a", 0.125, 0.125, 0.125], ["Ta", "8b", 0.125, 0.125, 0.625], ["S", "32h", 0.0907, 0.2789, 0.9297]], "relaxed_in": "r²SCAN+rVV10", "starting_structure": "a measured one from the Crystallography Open Database"}, "values": {"net_doping_per_cm3": [1e+18, 1e+19, 1e+20, 1e+21], "seebeck_coefficient_microvolt_per_K": {"300 K": [683, 485, 289, 101], "600 K": [748, 550, 352, 158], "900 K": [784, 586, 388, 191]}, "seebeck_coefficient_with_scattering_by_density_of_states_microvolt_per_K": {"300 K": [655, 457, 266, 108], "600 K": [734, 536, 338, 143], "900 K": [768, 570, 371, 174]}, "seebeck_coefficient_by_axis_microvolt_per_K": {"a": {"300 K": [695, 497, 300, 108], "600 K": [757, 558, 360, 164], "900 K": [790, 592, 394, 196]}, "b": {"300 K": [641, 443, 244, 48], "600 K": [698, 500, 301, 108], "900 K": [734, 536, 338, 142]}, "c": {"300 K": [null, null, null, null], "600 K": [null, null, null, null], "900 K": [null, null, null, null]}}, "conductivity_over_relaxation_time_1e18_per_ohm_m_s": {"300 K": [0.014, 0.14, 1.4, 12], "600 K": [0.012, 0.12, 1.2, 11], "900 K": [0.011, 0.11, 1.1, 10]}, "conductivity_over_relaxation_time_by_axis_1e18_per_ohm_m_s": {"a": {"300 K": [0.033, 0.33, 3.3, 32], "600 K": [0.031, 0.31, 3.1, 30], "900 K": [0.029, 0.29, 2.9, 28]}, "b": {"300 K": [0.0085, 0.085, 0.8, 4.7], "600 K": [0.005, 0.05, 0.48, 3.5], "900 K": [0.0035, 0.035, 0.34, 2.8]}, "c": {"300 K": [null, null, null, null], "600 K": [null, null, null, null], "900 K": [null, null, null, null]}}, "fermi_level_below_the_valence_band_top_eV": {"300 K": [-0.14, -0.08, -0.02, 0.07], "600 K": [-0.34, -0.22, -0.1, 0.05], "900 K": [-0.55, -0.37, -0.19, 0.01]}, "conductivity_mass_in_electron_masses": {"300 K": [2.0, 2.0, 2.0, 2.3], "600 K": [2.3, 2.3, 2.3, 2.5], "900 K": [2.6, 2.6, 2.6, 2.7]}, "seebeck_mass_in_electron_masses": {"300 K": [4.4, 4.4, 4.3, 3.6], "600 K": [3.6, 3.6, 3.6, 3.3], "900 K": [3.2, 3.2, 3.1, 3.0]}, "highest_power_factor_over_relaxation_time_1e10_W_per_m_K2_s": {"300 K": 16, "600 K": 28, "900 K": 38}, "doping_at_that_power_factor_per_cm3": {"300 K": 4e+20, "600 K": 8e+20, "900 K": 1e+21}, "seebeck_coefficient_at_that_power_factor_microvolt_per_K": {"300 K": 171, "600 K": 176, "900 K": 191}, "gap_of_these_bands_eV": 3.47}, "ground_state": {"method": "r²SCAN+rVV10", "program": "dft", "energy_above_hull_meV_per_atom": 0, "magnetic_order": "none"}, "notes_on_the_results": {"notes": ["The bands are r²SCAN's, corrected by a fit to HSE06's own levels at 36 k-points. Near the edges the fit misses a point that is left out of it by about 2 meV, on average.", "The bands have a gap of 3.47 eV, against a gap of 2.83 eV in r²SCAN with spin–orbit coupling.", "The sums count the calculated bands' states within 1.2 eV of the band edges, with BoltzTraP2's limit on the Fermi function's argument (fd._FD_XMAX) set to 60. For the second set, our script finds the mean squared velocity at each energy in bins of 0.005 meV, on up to eight randomly shifted k-meshes.", "BoltzTraP2 interpolated the bands from 536 k-points that symmetry leaves distinct, and misses further points near the edges by about 1 meV. The crystal's lattice planes lie up to 12.2 Å apart, so each k-point near a band edge was put on a line of 16 across the zone, at right angles to those planes. As a check, the sums were repeated with lines of half as many, and with a Fourier series that is smoother from one line to the next, each time with other random shifts. That changes the given tables of Seebeck coefficients and conductivities by 2% or less, with a coefficient's size taken as at least 86 μV/K and at most 500. The values along an axis are null wherever it conducts under 2% as well as the best, since the fit's errors of a few meV can exceed the bands' own dispersion along it.", "The values without an axis are for grains of all orientations side by side. It can conduct under 5% as well along c as it does at best, so the coefficient there is of little use.", "The highest power factor is sought among the dopings of 10¹⁷ to 10²¹ per cm³ that give the coefficient the carriers' own sign, and leave the Fermi level within 0.5 eV of the gap. At 900 K it is still rising at one of those limits."]}, "run_times": {"this_property": ["r²SCAN single point, 2 runs (16 atoms): 13 s (20 k-points) and 31 s (80 k-points) on 4 vCPUs (AMD EPYC).", "r²SCAN single point with band energies, 3 runs (16 atoms, 20 k-points): from 12 s (bands at 45 k-points) to 12 s (bands at 52 k-points) on 16 vCPUs (AMD EPYC), summing to 36 s.", "r²SCAN+SOC single point with band energies, 7 runs (16 atoms, 20 k-points): from 17 s (bands at 6 k-points) to 58 s (bands at 56 k-points) on 16 vCPUs (AMD EPYC), summing to 4.2 min.", "Gaussian-process model of a hybrid's correction to the bands, 3 runs: 1 to 2 s each on 4 vCPUs, summing to 5 s.", "HSE06+SOC single point with band energies, 3 runs (16 atoms, 12 k-points, light settings): from 90 s (bands at 9 k-points) to 2.0 min (bands at 12 k-points) on 32 vCPUs (AMD EPYC), summing to 5.2 min.", "r²SCAN+SOC single point with band energies, 5 runs (16 atoms, 20 k-points): from 66 s (bands at 77 k-points) to 4.5 min (bands at 78 k-points) on 16 vCPUs (Intel Xeon), summing to 11 min.", "BoltzTraP2, band interpolation and Boltzmann transport, 3 runs (16 atoms, 17 bands): from 12 s (290 irreducible k-points) to 15 s (536 irreducible k-points) on 4 vCPUs (AMD EPYC), summing to 42 s.", "Together these used 7.0 vCPU-hours."]}}